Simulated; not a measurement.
{"series": "infrared bands: on hydroxylated α-Al₂O₃(0001), with 15.3 bridging OH per nm²: MCl₄ binds at O–H and loses Cl as HCl", "what_changes": "the central atom M", "about": "These values are gathered from the members' own records, and the series may have further members that aren't given here. A pair of members is compared in the methods that have both. The methods disagree on it if two put it in opposite orders, each by more than any stated margin, and it's otherwise too close to tell if one is within that margin. Signs are counted likewise. A percentage is null where the mean size is within the margin. Agreement between methods doesn't show that they're right.", "quantities": [{"quantity": "the harmonic wavenumber of the highest heavy-atom stretch of OH on two A, after the step, in cm⁻¹", "methods_and_checks": ["Plane-wave PAW DFT on slabs in VASP 6.6.1, with each method's force constants at its own minimum, for the atoms around the named group alone. In the quantity's name, M stands for an added group's central atom, A for one of the face's own atoms other than C, N, O or a chalcogen, and Hal for a halogen. A mean is over r²SCAN+rVV10's modes of that motion, by our code's assignment, whatever their phase or intensity, so neither it nor a highest mode need be where a member's band peaks. The other methods' modes are matched to those. Anharmonicity, which these values lack, lowers a stretch of H by about 4%, or more if it's hydrogen-bonded. Against 27 measured bands of groups on oxides and nitrides, mostly as powders or films, r²SCAN+rVV10's wavenumbers (with anharmonicity for stretches of H, and otherwise harmonic) are a median 1.5% off, or 27 cm⁻¹, with 11 too high. 25 are within 6%, and the worst is 9% off. Of 24 differences of 20 cm⁻¹ or more between like bands, 19 have the right sign, and their median error is 60%. 2 more measured bands couldn't be matched with a calculated one. 1 hadn't finished, and couldn't turn the verdict. That missed our marks, which were a median of 2.5%, nine in ten within 6%, four signs in five, and differences to 50%."], "members": [{"member": "Hf", "note": "Here it's the highest heavy-atom stretch of OH on two Al.", "r²SCAN+rVV10": 710.0, "rev-vdW-DF2": 696.0, "PBEsol": 695.0}, {"member": "Si", "note": "Here it's the highest heavy-atom stretch of OH on two Al.", "r²SCAN+rVV10": 682.0, "rev-vdW-DF2": 668.0, "PBEsol": 669.0}], "agreement": {"margin": 10.0, "all methods": {"on_each_member's_sign": {"agree": 2, "disagree": 0}, "on_each_pair's_order": {"agree": 1, "disagree": 0}}, "rev-vdW-DF2 against r²SCAN+rVV10": {"on_each_member's_sign": {"agree": 2, "disagree": 0}, "on_each_pair's_order": {"agree": 1, "disagree": 0}, "mean_difference": -14.0, "mean_absolute_difference_as_percent_of_the_mean_size": 2.0, "mean_absolute_difference_in_changes_between_members_as_percent_of_their_mean_size": 0.0}, "PBEsol against r²SCAN+rVV10": {"on_each_member's_sign": {"agree": 2, "disagree": 0}, "on_each_pair's_order": {"agree": 1, "disagree": 0}, "mean_difference": -14.0, "mean_absolute_difference_as_percent_of_the_mean_size": 2.0, "mean_absolute_difference_in_changes_between_members_as_percent_of_their_mean_size": 7.1}}}, {"quantity": "the harmonic wavenumber of the highest heavy-atom stretch of O on two A and M, after the step, in cm⁻¹", "methods_and_checks": ["Plane-wave PAW DFT on slabs in VASP 6.6.1, with each method's force constants at its own minimum, for the atoms around the named group alone. In the quantity's name, M stands for an added group's central atom, A for one of the face's own atoms other than C, N, O or a chalcogen, and Hal for a halogen. A mean is over r²SCAN+rVV10's modes of that motion, by our code's assignment, whatever their phase or intensity, so neither it nor a highest mode need be where a member's band peaks. The other methods' modes are matched to those. Anharmonicity, which these values lack, lowers a stretch of H by about 4%, or more if it's hydrogen-bonded. Against 27 measured bands of groups on oxides and nitrides, mostly as powders or films, r²SCAN+rVV10's wavenumbers (with anharmonicity for stretches of H, and otherwise harmonic) are a median 1.5% off, or 27 cm⁻¹, with 11 too high. 25 are within 6%, and the worst is 9% off. Of 24 differences of 20 cm⁻¹ or more between like bands, 19 have the right sign, and their median error is 60%. 2 more measured bands couldn't be matched with a calculated one. 1 hadn't finished, and couldn't turn the verdict. That missed our marks, which were a median of 2.5%, nine in ten within 6%, four signs in five, and differences to 50%."], "members": [{"member": "Hf", "note": "Here it's the highest heavy-atom stretch of O on two Al and Hf.", "r²SCAN+rVV10": 763.0, "rev-vdW-DF2": 738.0, "PBEsol": 740.0}, {"member": "Si", "note": "Here it's the highest heavy-atom stretch of O on two Al and Si.", "r²SCAN+rVV10": 1028.0, "rev-vdW-DF2": 991.0, "PBEsol": 1004.0}], "agreement": {"margin": 10.0, "all methods": {"on_each_member's_sign": {"agree": 2, "disagree": 0}, "on_each_pair's_order": {"agree": 1, "disagree": 0}}, "rev-vdW-DF2 against r²SCAN+rVV10": {"on_each_member's_sign": {"agree": 2, "disagree": 0}, "on_each_pair's_order": {"agree": 1, "disagree": 0}, "mean_difference": -31.0, "mean_absolute_difference_as_percent_of_the_mean_size": 3.5, "mean_absolute_difference_in_changes_between_members_as_percent_of_their_mean_size": 4.5}, "PBEsol against r²SCAN+rVV10": {"on_each_member's_sign": {"agree": 2, "disagree": 0}, "on_each_pair's_order": {"agree": 1, "disagree": 0}, "mean_difference": -23.5, "mean_absolute_difference_as_percent_of_the_mean_size": 2.6, "mean_absolute_difference_in_changes_between_members_as_percent_of_their_mean_size": 0.4}}}]}